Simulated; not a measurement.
{"material": "amorphous SiO₂/largely crystalline HfO₂ with an oxide layer of 75% Sr and 25% Sn", "family": "dipole layers between amorphous silica and largely crystalline hafnia", "design": {"dopant": "Sr", "codopant": "Sn", "share": 25}, "added_cations_1e14_per_cm2": {"Sn": 1.81, "Sr": 5.44}, "method": "Learned potentials made this structure. NEP89 quenched the two films, and PET-MAD relaxed them, and then, with every mass set to 25 u, melted the middle of the stack at 5000 K, held it at 3200 K for 4.5 ps, cooled it to 1400 K in 9 ps and then to 100 K, and relaxed it. r²SCAN at 500 eV (PAW, Γ point, dipole correction) then relaxed it for up to 12 steps, towards 0.12 eV/Å. Atoms tagged 0 stayed where the potentials put them, and those tagged 2 moved as one body. The undoped stacks' and crystalline oxides' values were calculated beforehand in the DFT code, with the same PAW files. A threshold shift is the vacuum step of a blank, which is the same stack with a layer of HfO₂, less this stack's.", "check_against_measurements": "This method missed its check: for six elements, differences between mean shifts were 0.32 V off, where 0.25 was allowed and predicting no change gives 0.44. That supports a large change's direction, and not its size. The other quantities are unchecked. No measured shift was compared for Sn. Measured with Sr alone, in other stacks: the most negative of five caps of unknown dose (Kirsch et al., Applied Physics Letters, 2008), whose shifts were 0.25 to 0.6 V in size (Sivasubramani et al., VLSI Symposium 2007).", "limits": "There is no silicon channel, gate metal or fixed charge, and the layer was put at the interface by hand. The potentials have no explicit long-range electrostatics. PET-MAD's energies favour large dipoles more than r²SCAN's do, so it probably exaggerates differences between layers. The slab's free faces can set its gap. The melt's height is fixed by an assumed volume for each oxide, which the added thickness mostly repeats.", "note": "This is one small glass. Its step scatters from glass to glass by 0.6 to 1.2 V, depending on the layer, so only the mean of many is a prediction. A state's shares are as the DFT code divides it among the atoms, and another division would give other shares.", "zero_of_the_shifts": "The blank only adds HfO₂ to HfO₂, which should shift nothing, yet its vacuum step lies 0.26 ± 0.05 V from that of the stack with no layer, for an unknown cause. So the zero of these shifts is unsure by about that much, and those from the blank were mostly more negative than the measured ones.", "threshold_shift_of_all_cells_V": {"mean": -0.89, "standard_error": 0.088, "cells": 121, "mean_from_the_stack_with_no_layer": -0.623}, "r2SCAN": {"vacuum_step_hafnia_less_silica_eV": -1.233, "slab_gap_eV": 3.36, "highest_filled_state_shares": {"O": 0.93, "Si": 0.05, "Hf": 0.0, "Sr": 0.02, "Sn": 0.0}, "lowest_empty_state_shares": {"O": 0.58, "Si": 0.02, "Hf": 0.06, "Sr": 0.05, "Sn": 0.29}, "threshold_shift_V": -0.149, "largest_force_left_eV_per_angstrom": 0.079, "dopants": {"Sn": {"effective_coordination_number": 5.23, "oxygen_bond_angstrom": 2.026, "share_of_its_oxygens_on_Si": 0.27, "share_of_its_oxygens_on_Hf": 0.73}, "Sr": {"effective_coordination_number": 5.59, "oxygen_bond_angstrom": 2.563, "share_of_its_oxygens_on_Si": 0.62, "share_of_its_oxygens_on_Hf": 0.52}}, "Si_O_Si_bridges": 43, "oxygens_on_one_Si": 12, "O_O_bonds": 0}, "structure_from_the_learned_potentials": {"cell_angstrom": [10.5, 10.5, 29.0], "elements": "O O O O O O O O Si O Si O O O Si O Si O O Si O Si O O Si Si Si O O O Si O O O Si O Si O O O Si O O O O O O O O Si Si Si Si O Si O O O O Si O O Si O Si O Si O O O Si Si Hf O O Hf Hf O O O O Hf O O O O O Hf O Hf O O O O Hf O O Hf O Hf O Hf O O O O O O Hf O O O O Hf Hf Hf O Hf O O Hf O O O Hf O Hf O O O Hf Hf O O Hf O Hf O O O Hf O Hf O Sr Sr O O O O O Sr O O Sr Sr O Sn Sr O O Sn", "tags": "001010101101101100101000000111100101010101101000101000101111001110101011212122221212212111121121211212122211222212112122112122122122112111121211111111111111111111", "positions_angstrom": [[5.346, 7.885, 5.468], [6.791, 5.822, 5.869], [8.304, 2.007, 10.234], [0.037, 2.566, 6.684], [1.334, 4.07, 14.78], [3.437, 4.273, 8.103], [0.653, 4.315, 12.114], [1.665, 0.792, 5.716], [2.503, 7.47, 10.482], [1.148, 9.968, 13.65], [1.586, 2.216, 6.478], [7.54, 5.021, 10.138], [8.66, 7.372, 10.949], [2.336, 8.826, 7.215], [7.655, 0.752, 9.548], [1.743, 3.44, 9.898], [7.77, 0.373, 6.317], [4.191, 5.452, 5.845], [4.069, 0.768, 11.829], [1.474, 7.513, 7.691], [5.091, 7.546, 16.45], [8.383, 5.905, 6.138], [7.542, 0.557, 7.913], [5.347, 9.317, 7.665], [9.937, 8.491, 5.928], [5.214, 8.133, 8.78], [2.143, 9.734, 5.854], [3.662, 2.366, 15.231], [5.141, 6.402, 13.85], [3.977, 7.838, 9.856], [0.12, 0.709, 14.096], [5.153, 6.782, 7.864], [8.458, 3.424, 8.004], [0.712, 7.28, 13.504], [2.932, 2.97, 8.918], [6.066, 1.6, 14.278], [5.375, 6.476, 6.267], [5.37, 8.646, 14.179], [8.534, 5.994, 7.764], [2.224, 5.836, 10.75], [9.028, 3.075, 6.506], [6.067, 0.653, 10.044], [10.084, 4.946, 9.686], [8.937, 9.77, 6.018], [8.688, 5.267, 12.66], [9.098, 7.178, 5.392], [3.725, 9.862, 5.413], [1.899, 6.135, 6.912], [8.361, 9.904, 10.179], [8.52, 4.809, 8.874], [7.609, 8.627, 10.78], [2.922, 4.879, 6.672], [5.168, 9.394, 6.036], [10.449, 7.977, 7.383], [6.296, 7.612, 13.231], [0.84, 8.941, 5.15], [6.532, 8.158, 9.656], [2.371, 8.304, 11.848], [6.877, 8.875, 12.215], [1.769, 8.473, 13.397], [6.382, 10.398, 5.603], [2.355, 1.893, 7.865], [7.953, 5.985, 11.445], [4.2, 2.456, 9.718], [5.044, 1.601, 10.812], [8.192, 1.866, 5.809], [4.277, 7.41, 14.955], [2.261, 3.598, 5.881], [1.453, 7.631, 9.289], [8.988, 4.465, 5.654], [0.947, 4.689, 10.564], [1.442, 3.462, 13.28], [3.871, 2.379, 23.425], [3.015, 3.437, 12.784], [2.582, 4.132, 23.795], [5.626, 7.62, 18.379], [1.206, 4.131, 22.326], [0.083, 9.382, 22.029], [7.863, 5.874, 21.835], [7.858, 9.376, 21.834], [9.936, 7.794, 16.005], [3.868, 9.379, 23.426], [6.741, 5.774, 18.129], [5.336, 5.88, 22.028], [5.022, 7.629, 23.846], [6.57, 4.196, 20.262], [2.609, 9.38, 21.843], [9.54, 6.616, 14.376], [7.383, 3.077, 16.08], [8.158, 5.683, 19.658], [5.635, 2.782, 11.831], [7.827, 7.628, 23.787], [4.661, 4.127, 16.842], [9.078, 0.54, 13.712], [1.205, 7.632, 22.327], [9.8, 8.864, 18.924], [2.577, 0.63, 23.797], [2.385, 9.51, 19.599], [1.647, 7.595, 20.106], [3.873, 5.879, 23.423], [8.814, 0.898, 19.081], [6.457, 4.131, 22.32], [1.806, 9.036, 17.787], [10.268, 7.632, 23.85], [5.024, 4.13, 23.848], [2.579, 7.632, 23.799], [1.793, 2.971, 17.615], [1.199, 4.152, 20.224], [9.116, 9.379, 23.418], [2.613, 5.883, 21.842], [0.086, 2.382, 22.029], [5.332, 9.382, 22.03], [3.397, 0.865, 18.824], [9.118, 2.38, 23.419], [5.313, 0.3, 18.643], [0.299, 7.609, 17.731], [5.019, 0.631, 23.85], [2.138, 2.443, 19.486], [7.826, 0.632, 23.783], [10.266, 0.63, 23.847], [2.619, 4.518, 16.282], [5.289, 0.418, 16.672], [7.829, 4.133, 23.796], [7.008, 7.576, 20.07], [6.449, 0.631, 22.318], [7.86, 2.388, 21.835], [8.195, 9.548, 19.65], [0.089, 5.882, 22.034], [10.271, 4.129, 23.849], [1.3, 0.644, 20.202], [1.203, 0.631, 22.325], [9.118, 5.878, 23.421], [6.541, 0.554, 20.253], [1.749, 5.828, 17.712], [6.452, 7.631, 22.317], [4.37, 9.023, 19.205], [2.378, 5.721, 19.653], [6.828, 9.342, 18.15], [6.012, 2.368, 18.42], [2.611, 2.377, 21.843], [5.622, 2.329, 16.189], [5.334, 2.382, 22.03], [7.719, 2.357, 19.71], [8.816, 3.821, 19.049], [9.812, 3.11, 16.696], [6.827, 5.417, 15.676], [4.303, 6.222, 19.11], [9.243, 5.135, 15.504], [2.959, 8.42, 14.528], [3.604, 3.841, 19.642], [3.294, 6.098, 15.407], [7.281, 9.95, 14.993], [0.695, 2.018, 13.218], [9.723, 6.316, 18.822], [4.541, 5.018, 11.619], [2.528, 0.225, 16.182], [0.355, 1.027, 15.648], [4.337, 1.98, 13.381], [8.288, 2.56, 12.491], [7.647, 7.382, 14.208], [6.458, 6.455, 11.927], [5.26, 4.391, 18.753]]}, "structure_after_r2SCAN": {"cell_angstrom": [10.5, 10.5, 29.0], "elements": "O O O O O O O O Si O Si O O O Si O Si O O Si O Si O O Si Si Si O O O Si O O O Si O Si O O O Si O O O O O O O O Si Si Si Si O Si O O O O Si O O Si O Si O Si O O O Si Si Hf O O Hf Hf O O O O Hf O O O O O Hf O Hf O O O O Hf O O Hf O Hf O Hf O O O O O O Hf O O O O Hf Hf Hf O Hf O O Hf O O O Hf O Hf O O O Hf Hf O O Hf O Hf O O O Hf O Hf O Sr Sr O O O O O Sr O O Sr Sr O Sn Sr O O Sn", "tags": "001010101101101100101000000111100101010101101000101000101111001110101011212122221212212111121121211212122211222212112122112122122122112111121211111111111111111111", "positions_angstrom": [[5.346, 7.885, 5.468], [6.791, 5.822, 5.869], [8.233, 1.959, 10.255], [0.037, 2.566, 6.684], [1.106, 3.653, 14.668], [3.437, 4.273, 8.103], [0.529, 4.137, 12.06], [1.665, 0.792, 5.716], [2.489, 7.381, 10.456], [1.028, 9.665, 13.61], [1.586, 2.216, 6.478], [7.427, 4.972, 10.028], [8.544, 7.266, 10.998], [2.336, 8.826, 7.215], [7.626, 0.694, 9.552], [1.713, 3.397, 9.876], [7.77, 0.373, 6.317], [4.191, 5.452, 5.845], [3.922, 0.568, 11.592], [1.474, 7.513, 7.691], [4.893, 7.011, 16.318], [8.383, 5.905, 6.138], [7.542, 0.557, 7.913], [5.347, 9.317, 7.665], [9.937, 8.491, 5.928], [5.214, 8.133, 8.78], [2.143, 9.734, 5.854], [3.441, 1.97, 15.102], [4.997, 6.008, 13.728], [3.938, 7.811, 9.818], [-0.058, 0.402, 13.926], [5.153, 6.782, 7.864], [8.458, 3.424, 8.004], [0.5, 6.998, 13.319], [2.932, 2.97, 8.918], [5.8, 1.137, 14.121], [5.375, 6.476, 6.267], [5.102, 8.256, 14.09], [8.534, 5.994, 7.764], [2.162, 5.75, 10.735], [9.028, 3.075, 6.506], [6.016, 0.567, 9.958], [10.04, 4.934, 9.688], [8.937, 9.77, 6.018], [8.47, 5.049, 12.533], [9.098, 7.178, 5.392], [3.725, 9.862, 5.413], [1.899, 6.135, 6.912], [8.289, 9.855, 10.267], [8.52, 4.809, 8.874], [7.538, 8.566, 10.854], [2.922, 4.879, 6.672], [5.168, 9.394, 6.036], [10.449, 7.977, 7.383], [6.108, 7.317, 13.17], [0.84, 8.941, 5.15], [6.497, 8.15, 9.687], [2.344, 8.128, 11.863], [6.766, 8.699, 12.29], [1.602, 8.148, 13.341], [6.382, 10.398, 5.603], [2.355, 1.893, 7.865], [7.78, 5.871, 11.362], [4.212, 2.485, 9.713], [4.976, 1.473, 10.734], [8.192, 1.866, 5.809], [4.066, 6.95, 14.842], [2.261, 3.598, 5.881], [1.425, 7.586, 9.287], [8.988, 4.465, 5.654], [0.889, 4.62, 10.554], [1.254, 3.139, 13.142], [3.675, 1.776, 23.242], [2.83, 3.118, 12.678], [2.386, 3.529, 23.612], [5.438, 7.059, 18.231], [1.009, 3.527, 22.142], [-0.113, 8.778, 21.846], [7.667, 5.271, 21.652], [7.661, 8.772, 21.651], [9.792, 7.345, 15.88], [3.671, 8.776, 23.243], [6.56, 5.209, 17.963], [5.14, 5.276, 21.844], [4.826, 7.026, 23.663], [6.382, 3.603, 20.086], [2.413, 8.776, 21.66], [9.346, 6.262, 14.225], [7.186, 2.592, 15.853], [7.979, 5.1, 19.477], [5.522, 2.561, 11.866], [7.631, 7.024, 23.604], [4.5, 3.639, 16.697], [8.917, 0.186, 13.515], [1.008, 7.028, 22.144], [9.576, 8.234, 18.798], [2.38, 0.026, 23.614], [2.208, 8.936, 19.432], [1.447, 7.006, 19.912], [3.677, 5.276, 23.24], [8.612, 0.293, 18.915], [6.26, 3.527, 22.137], [1.592, 8.52, 17.63], [10.072, 7.028, 23.667], [4.827, 3.526, 23.665], [2.383, 7.029, 23.615], [1.647, 2.424, 17.447], [1.009, 3.564, 20.04], [8.92, 8.776, 23.235], [2.417, 5.28, 21.659], [-0.111, 1.778, 21.846], [5.136, 8.778, 21.847], [3.211, 0.292, 18.661], [8.922, 1.777, 23.236], [5.122, -0.27, 18.433], [0.135, 7.049, 17.592], [4.823, 0.027, 23.667], [1.954, 1.863, 19.312], [7.63, 0.028, 23.6], [10.07, 0.027, 23.664], [2.465, 3.999, 16.111], [5.084, -0.081, 16.476], [7.633, 3.529, 23.613], [6.823, 6.993, 19.896], [6.253, 0.028, 22.135], [7.664, 1.785, 21.652], [7.978, 8.954, 19.481], [-0.108, 5.279, 21.851], [10.074, 3.525, 23.666], [1.11, 0.06, 20.023], [1.006, 0.027, 22.142], [8.921, 5.275, 23.238], [6.324, -0.025, 20.068], [1.583, 5.274, 17.546], [6.256, 7.028, 22.134], [4.178, 8.453, 19.018], [2.197, 5.134, 19.489], [6.625, 8.772, 17.966], [5.834, 1.807, 18.23], [2.415, 1.774, 21.66], [5.426, 1.846, 16.033], [5.137, 1.778, 21.846], [7.534, 1.757, 19.532], [8.619, 3.232, 18.889], [9.633, 2.773, 16.554], [6.613, 4.976, 15.51], [4.123, 5.651, 18.979], [9.017, 4.717, 15.263], [2.716, 7.964, 14.532], [3.427, 3.26, 19.484], [3.126, 5.58, 15.214], [7.107, 9.615, 14.792], [0.493, 1.705, 13.008], [9.519, 5.687, 18.569], [4.407, 4.753, 11.564], [2.243, -0.193, 16.074], [0.134, 0.752, 15.474], [4.109, 1.636, 13.244], [8.131, 2.351, 12.537], [7.449, 7.047, 14.152], [6.265, 6.319, 11.788], [5.077, 3.836, 18.604]]}, "run_times": ["melt and quench of 2 cells with the learned potential PET-MAD, 64 runs (162 atoms): 2,131 to 4,715 s each on 4 vCPUs (AMD EPYC, Intel Xeon).", "r²SCAN relaxation, 127 runs (162 atoms): 116 to 2,075 s each on 16 vCPUs (AMD EPYC, Intel Xeon).", "HSE06 single point, 3 runs (162 atoms): 518 to 958 s each on 16 vCPUs (AMD EPYC)."]}